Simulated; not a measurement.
{"formula": "Ca2BiO4", "space_group": "Fd-3m", "property": "orbital make-up of the electronic states", "method": {"name": "r²SCAN, with Löwdin's projections of the states", "program": "our DFT code", "known_error": "In our tests on 61 crystals, our DFT code and VASP agreed within 0.05 eV on a centre and 1 point on a share nine times in ten, but another choice of orbitals often changes a share by 10 to 60% of itself, and typically moves a centre by 0.1 eV, or by 0.3 for an early metal's d and 0.7 for a metal's p."}, "notes": ["Our DFT code projects the states on free atoms' orbitals, made orthogonal by Löwdin's method, and our own script averages over energy, so counts and shares are approximate.", "A shell's centre is the mean energy of the middle 80% of its filled states, over all its element's atoms, and its marks are the means around their 10% and 90% points. Its count includes its share of the bonds, so a formally empty shell has one too.", "What a shell has below the lowest energy that is counted, as in the 2s bands of N, O and F, is left out, so its count can be short.", "Energies are from the valence-band top, and states are counted down to −12 eV, or −17 for Bi 6s. A shell may have gaps between its marks, so its centre is a mean and needn't be a level. Weight in a distant band can pull a mark far out, and the centre too.", "The shares of the highest filled and the lowest empty state are means over any states that are degenerate with them. Those within 0.3 eV can differ, since a flatter band nearby can outweigh that state.", "The rest of the states lies in shells that aren't named, such as most elements' outer s, or in no orbital, as between the atoms. Most metals' empty p shells aren't projected on, so their neighbours' counts and shares take in part of that weight.", "The empty d shell of Ca is projected on for the shares, and not for the counts.", "The d shell of Ca is wide enough to take in part of the neighbours' states, so its weight in the filled states can be too high.", "These states are calculated without spin–orbit coupling, which would split Bi 6p.", "The remaining notes are on the crystal's structure and ground state.", "r²SCAN can choose the wrong magnetic order, or give one to a crystal that really has none."], "caution": "The crystal's structure or ground state is in some doubt; see the notes after the results.", "structure": {"origin_choice": 2, "cell": {"a": 9.554}, "sites": [["Ca", "16c", 0, 0, 0], ["Bi", "8b", 0.375, 0.375, 0.375], ["O", "32e", 0.2454, 0.2454, 0.2454]], "relaxed_in": "r²SCAN", "starting_structure": "a calculated one from the Open Quantum Materials Database"}, "values": {"filled_shells": {"Bi 6s": {"electrons_per_atom": 1.4, "centre_eV": -8.7, "lower_mark_eV": -9.7, "upper_mark_eV": -1.0}, "Bi 6p": {"electrons_per_atom": 1.3, "centre_eV": -4.02, "lower_mark_eV": -4.5, "upper_mark_eV": -3.2}, "O 2p": {"electrons_per_atom": 5.2, "centre_eV": -2.48, "lower_mark_eV": -4.2, "upper_mark_eV": -1.5}}, "shares_within_0.3_eV_of_the_valence_band_top_percent": {"O 2p": 65, "Bi 6s": 23, "Ca 3d": 6, "Bi 6p": 1, "the rest": 6}, "shares_within_0.3_eV_of_the_conduction_band_bottom_percent": {"O 2p": 61, "Bi 6s": 21, "Ca 3d": 8, "Bi 6p": 1, "the rest": 9}, "shares_of_the_highest_filled_state_percent": {"O 2p": 67, "Bi 6s": 22, "Ca 3d": 5, "the rest": 5}, "shares_of_the_lowest_empty_state_percent": {"O 2p": 59, "Bi 6s": 20, "Ca 3d": 9, "Bi 6p": 1, "the rest": 11}}, "ground_state": {"method": "r²SCAN", "program": "our DFT code", "energy_above_hull_meV_per_atom": 77, "magnetic_order": "antiferromagnetic"}, "notes_on_the_results": {"notes": ["The remaining notes are on the crystal's structure and ground state.", "Another structure of this formula, one from Alexandria in space group Pbam, lies 35 meV per atom below the crystal.", "In r²SCAN, a gap as narrow as this crystal's is often half the real one, or less.", "By the formula's charges, its Bi has a partly filled s shell, so in the real crystal those ions may split into two valences, and have no moments. In our tests the lowest forms of BaBiO₃, SrBiO₃ and BiO₂ had two Bi sites and no moments."]}, "run_times": {"this_property": ["Our DFT code, r²SCAN single point with density of states, 2 runs (28 atoms, 75 k-points, 384-point k-mesh for the density of states, spin-polarised): 62 to 67 s each on 16 vCPUs (AMD EPYC).", "Of these, the runs added for the analysis of the shells (methods run: r²SCAN) used 18 vCPU-minutes.", "Of these, the runs added for the analysis of the band edges (methods run: r²SCAN) used 17 vCPU-minutes.", "A calculation may also rest on runs that weren't added for it."]}}